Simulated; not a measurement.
{"formula": "MnVF5", "space_group": "Immm", "property": "magnetocrystalline anisotropy and orbital moments", "method": {"name": "r²SCAN with spin–orbit coupling, in the projected form, by second variation, without the spins' canting", "program": "dft", "known_error": "Our tests hardly cover such a crystal, and so don't give its error. r²SCAN has no unique form for spins that can tilt. On 60 random magnets with small cells, in the DFT code but with older PAW data and coarser k-meshes, the spin–orbit part in its multicollinear form, which we trust less, differed from the projected form's by a median of 21%, and had the other sign for 6."}, "notes": ["The anisotropy is for 0 K, and includes the dipolar energy. We haven't tested the orbital moments against measurements.", "An element's sites are numbered as they come in the structure.", "The remaining notes are on the crystal's structure and ground state.", "In our tests on five chlorides and bromides, the gap in r²SCAN with a U was up to 1.5 eV too narrow. We have tested no fluoride, whose gap may be several eV too narrow.", "r²SCAN+U can choose the wrong magnetic order, or give one to a crystal that really has none."], "caution": "Some of these results are doubtful; see the notes after them.", "structure": {"cell": {"a": 3.835, "b": 6.387, "c": 7.829}, "sites": [["Mn", "2a", 0, 0, 0], ["V", "2c", 0.5, 0.5, 0], ["F", "2d", 0.5, 0, 0.5], ["F", "4h", 0, 0.3038, 0.5], ["F", "4i", 0, 0, 0.2553]], "relaxed_in": "r²SCAN+U (U = 1.7 eV on Mn and 1 eV on V)", "starting_structure": "a calculated one from the Alexandria database"}, "values": {"anisotropy_constant_MJ_per_m3": 0.17, "anisotropy_energy_meV_per_magnetic_atom": 0.05, "easy_axis": "c", "hard_axis": "[1 0.01 0]", "direction_is_clear_of_the_known_error": null, "orbital_moments_μB": {"spins along c": {"V": -0.043}, "spins along [−0.04 1 0]": {"V": -0.037}}}, "ground_state": {"method": "r²SCAN+U", "program": "dft", "energy_above_hull_meV_per_atom": 38, "magnetic_order": "antiferromagnetic"}, "notes_on_the_results": {"notes": ["In the calculated order, spins are opposed in half of the Mn–V pairs at 3.72 Å and in all of the Mn–Mn pairs at 3.84 Å. The real crystal's pattern can be another.", "These values may be far off, even in sign, since it is an insulator whose V has 2 of one spin's d orbitals, and none of the other's, over 80% full.", "Spin–orbit coupling is added to the collinear state by second variation. In r²SCAN the spin moments within atomic spheres are Mn ±4.13, V ±1.53, F3 ±0.03 μB. This calculation leaves out the U, so its moments and gap differ from the ground state's. The magnetic atoms are taken to be those of Mn and V. Without spin–orbit coupling, and on a rough k-mesh, the gap is about 1.1 eV.", "The easiest direction comes out as c. Spins along [−0.04 1 0] cost 0.050 meV per magnetic atom more, and along [1 0.01 0], the hardest, 0.144. The barrier between the first two is K = 0.168 MJ/m³. In our tests on insulators semilocal functionals have missed by as much as this K, so which direction is easiest is in some doubt. The order has less symmetry than the crystal, and this is for the domain whose spins are reversed by the shortest step along [111] and kept by that along [1 −1 1].", "In meV per magnetic atom, the energy along [−0.04 1 0] less that along c is made of +0.0217 from spin–orbit coupling in second variation and +0.0287 from the dipolar fields between the atoms (without a sample's shape). Half the change in each element's spin–orbit energy is Mn +0.0092, V +0.0179, F −0.0047. That splits what two elements cause together equally between them, and would add up to the first part if second order were exact.", "Orbital moments are means over a site's atoms, projected on orthogonalised (Löwdin) atomic orbitals, in second variation, and positive where parallel to the atom's spin.", "The dipolar part is summed over the spin density of the run without spin–orbit coupling. It leaves out each atom's field on itself, taking an atom to be all the points that lie nearest to it. With touching spheres as the atoms, it would be +0.0119 meV per magnetic atom, in place of +0.0287.", "In its projected form, r²SCAN sees the spin density only along the direction that is being tested, so a tilt of the spins away from that direction has no exchange field. Symmetry lets the spins cant when they lie along some of these directions. The projected form leaves out the energy of that canting, which can exceed the whole anisotropy, and reverse its sign. Second variation in the multicollinear form, which includes canting but can also give an ion a false anisotropy, above all one of spin ½, would make the whole energy along [−0.04 1 0] less that along c +0.040 meV per magnetic atom, in place of +0.050.", "The finest k-mesh has 360 points, with a smearing of 0.05 eV. The directions are compared by their free energies at that smearing. The PAW data and the cutoff, of 627 eV, are the defaults of the DFT code.", "The remaining notes are on the crystal's structure and ground state.", "Another structure of this formula, one built by analogy in space group C2/c, lies 32 meV per atom below the crystal."]}, "run_times": {"this_property": ["r²SCAN single point (14 atoms, 45 k-points, spin-polarised): 40 s on 4 vCPUs (Intel Xeon).", "NumPy and SciPy, dipolar sum over the spin density: 10 s on 4 vCPUs (Intel Xeon).", "r²SCAN single point with force-theorem magnetic anisotropy, continued from the converged state, 2 runs (14 atoms, 45 k-points, 360-point k-mesh for the non-self-consistent bands, spin-polarised): 4.4 to 4.8 min each on 4 vCPUs (Intel Xeon).", "Together these used 40 vCPU-minutes."]}}